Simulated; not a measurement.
{"formula": "Rb2PtSe2", "space_group": "Immm", "property": "dielectric response", "method": {"name": "r²SCAN perturbation theory for the field, and r²SCAN+rVV10 finite displacements for the vibrations, at 0 K", "program": "dft", "known_error": "In our tests against measurements, in r²SCAN, electronic permittivities over 5, in transition metals' compounds, were typically 16% too high (12 crystals), and static ones under 20 in those compounds were 13% off (10, mostly measured at room temperature)."}, "notes": ["In our tests on crystals that have gaps under 1.5 eV and no Pb or Bi, the electronic permittivity was up to 40% off.", "The indices and the reflectance, at normal incidence, hold well below the gap and above the vibrations, and the polarisability is by Clausius and Mossotti's relation. A single permittivity is a mean over directions, and the single index and the reflectance follow from the mean electronic permittivity. The principal indices are listed lowest first, and the birefringence is their spread.", "Tensors have x along a and y in the plane of a and b, and a Born tensor is that of the atom at its site's listed position, with a row for each direction of the field.", "The listed frequencies are harmonic, at Γ and transverse, with each degenerate set given once. Stability away from Γ wasn't calculated.", "The values leave out spin–orbit coupling.", "The remaining notes are on the crystal's structure and ground state.", "The gap in r²SCAN+rVV10 is typically 20 to 30% too narrow, by our tests."], "caution": "The crystal's structure or ground state is in some doubt; see the notes after the results.", "values": {"static_permittivity": 8.19, "electronic_permittivity": 5.42, "ionic_permittivity": 2.77, "refractive_index": 2.33, "principal_refractive_indices": [1.906, 2.202, 2.788], "birefringence": 0.882, "reflectance_below_the_gap": 0.159, "electronic_polarisability_Å3_per_formula_unit": 20.4, "static_permittivity_tensor": [[10.9, 0, 0], [0, 7.86, 0], [0, 0, 5.82]], "electronic_permittivity_tensor": [[7.77, 0, 0], [0, 4.85, 0], [0, 0, 3.63]], "born_charges_e": [{"site": "Rb", "mean": 1.22, "tensor": [[1.02, 0, 0], [0, 1.22, 0], [0, 0, 1.41]]}, {"site": "Pt", "mean": 0.4, "tensor": [[2.28, 0, 0], [0, 0.12, 0], [0, 0, -1.19]]}, {"site": "Se", "mean": -1.42, "tensor": [[-2.16, 0, 0], [0, -1.28, 0], [0, 0, -0.81]]}], "infrared_active_frequencies_cm-1": [69, 74, 93, 136, 214, 215], "permittivity_that_each_adds": [0.69, 0.92, 0.55, 0.18, 0.08, 0.35], "other_optical_frequencies_cm-1": [52, 59, 95, 108, 181, 215], "highest_polar_longitudinal_frequency_cm-1": 230}, "structure": {"cell": {"a": 3.78, "b": 7.55, "c": 10.059}, "sites": [["Rb", "4i", 0, 0, 0.3031], ["Pt", "2b", 0, 0.5, 0.5], ["Se", "4g", 0, 0.215, 0]], "relaxed_in": "r²SCAN+rVV10", "starting_structure": "a calculated one from the Materials Project"}, "ground_state": {"method": "r²SCAN+rVV10", "program": "dft", "energy_above_hull_meV_per_atom": 0, "magnetic_order": "none"}, "notes_on_the_results": {"notes": ["Of the 2.77 that the ions add to the mean permittivity, 0.92 comes from the vibration at 74 cm⁻¹ (kinetic energy 67% Rb and 24% Pt), 0.69 from that at 69 cm⁻¹ (67% Rb, 21% Pt and 12% Se) and 0.55 from that at 93 cm⁻¹ (51% Pt and 49% Rb). The polar vibrations' mean frequency, weighted by what each adds and taken over inverse squares, is 84 cm⁻¹.", "The lowest optical vibration's kinetic energy is 51% Rb and 49% Se, and the highest one's 58% Se and 42% Pt.", "The structure's symmetry forbids piezoelectricity.", "The remaining notes are on the crystal's structure and ground state.", "Learned potentials relaxed some other structures of this formula and put them higher, and DFT didn't calculate them, so one may still be lower."]}, "run_times": {"this_property": ["r²SCAN+rVV10 finite-difference Γ-point phonons with their ground state (5 atoms, 135 k-points): 22 s on 16 vCPUs (AMD EPYC).", "r²SCAN DFPT permittivity and Born charges with their ground state (5 atoms, 135 k-points, further k-points of its own for the field's response): 16 s on 16 vCPUs (AMD EPYC).", "Together these used 10 vCPU-minutes."]}}